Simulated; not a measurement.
{"material": "amorphous Be₀.₉Ba₀.₁O₁ on 4H-SiC", "family": "amorphous insulators on GaN and silicon carbide", "design": {"channel": "4H-SiC", "host": "Be", "guest": "Ba", "share": 0.1, "nitrogen": 0}, "what": "one cell of amorphous Be₀.₉Ba₀.₁O₁", "formula": "Ba7Be64O71", "method": "Quenched from the melt with the learned potential PET-MAD, which also gave the vibrations, and relaxed with its cell in r²SCAN (our DFT code). The gap with vibrations is from one snapshot, so its difference from the gap at rest is noisy. A gap is at Γ. It passes over one filled level for every 20 anions, and up to as many empty ones that are spread over fewer than ten atoms. The optical permittivity is from r²SCAN in VASP.", "check_against_measurements": {"summary": "Barriers for holes were compared with 18 photoemission values from three groups, mostly of simple oxides on GaN. A change of insulator within one group's values was 0.63 eV off, against 1.03 eV for predicting no change, but among the metal oxides alone it was hardly better than predicting no change. Barriers for electrons failed the same check (1.6 eV off, no better than no change), and oxynitrides, the interface's own dipole and the other properties are unchecked.", "properties": {"barrier for holes": {"bar": "missed, with an error in a change of 0.63 eV, where 0.5 was allowed and predicting no change gives 1.03", "least_change_taken_as_resolved": "0.65 eV"}}, "failed": {"barrier for electrons": "an error in a change of 1.63 eV, against a bar of 0.50 and 1.60 for predicting no change"}}, "known_limit": "Against 12 measured cases on GaN and SiC, ten of this method's conduction edges were within about 0.8 eV, as often high as low. MgO's was about 3 eV too low, and that of an oxide of Al and Ti 1.5 eV too high. So a change in the barrier for electrons between insulators was no better than predicting none.", "caveats": ["By our own rule, a cell is partly crystallised if its cations' strongest Bragg peak is over half a perfect crystal's. Glassy ones have 0.15 to 0.4 of it, and some lie between.", "The hybrid's gaps of these glasses can miss those of real films by about 2 eV either way. Silica's is 9.9 eV against a measured 8.9 (Afanas'ev and Stesmans, 2000), and MgO's barriers on GaN are 2.3 eV for holes and 0.1 for electrons, against a measured 1.2 and 2.8 (Supardan and colleagues, 2019)."], "quench_ps": 14.7, "partly_crystallised": false, "density_g_cm3": 3.018, "optical_permittivity_zz": 2.722, "gap_ev": {"r2scan": 4.685, "hse06": 5.773, "dielectric_dependent_pbe0": 7.619, "dielectric_dependent_pbe0_with_vibrations": 7.266}, "cations": {"Ba": {"anions_around": 7.0, "median_bond_angstrom": 2.784}, "Be": {"anions_around": 3.438, "median_bond_angstrom": 1.59}}, "largest_force_left_ev_angstrom": 0.041, "structure_from_learned_potential": {"lattice_angstrom": [[11.381, 0.0, 0.0], [0.0, 11.381, 0.0], [0.0, 0.0, 11.381]], "sites_fractional": [["Be", 0.1433, 0.3202, 0.3131], ["Be", 0.6145, 0.0547, 0.2135], ["Be", 0.5975, 0.6564, 0.5068], ["Be", 0.7627, 0.3385, 0.3436], ["O", 0.0202, 0.798, 0.4654], ["O", 0.274, 0.3636, 0.3532], ["Be", 0.744, 0.8891, 0.887], ["Be", 0.2196, 0.3838, 0.1122], ["Be", 0.1809, 0.531, 0.2867], ["Be", 0.9542, 0.1571, 0.6549], ["Be", 0.025, 0.8787, 0.3518], ["O", 0.3091, 0.4987, 0.6381], ["Be", 0.9407, 0.5249, 0.3104], ["O", 0.1477, 0.3224, 0.8076], ["O", 0.517, 0.988, 0.3062], ["O", 0.4338, 0.873, 0.9706], ["O", 0.1334, 0.2983, 0.1714], ["O", 0.8804, 0.6276, 0.3917], ["Be", 0.1995, 0.5961, 0.0456], ["O", 0.0833, 0.1261, 0.5933], ["Be", 0.6557, 0.7664, 0.2577], ["O", 0.5852, 0.01, 0.0795], ["Be", 0.0849, 0.8471, 0.9855], ["Be", 0.1484, 0.2399, 0.5329], ["Ba", 0.5537, 0.2493, 0.6211], ["O", 0.0911, 0.6911, 0.7753], ["Ba", 0.9143, 0.3636, 0.1084], ["Be", 0.7963, 0.5493, 0.8976], ["O", 0.8879, 0.061, 0.7329], ["Be", 0.7128, 0.2969, 0.9158], ["O", 0.6527, 0.1146, 0.4404], ["O", 0.995, 0.4993, 0.7434], ["Be", 0.155, 0.0221, 0.668], ["Be", 0.0808, 0.4716, 0.4881], ["O", 0.143, 0.5244, 0.9364], ["Be", 0.0376, 0.576, 0.8608], ["Be", 0.5479, 0.729, 0.6608], ["Be", 0.1905, 0.3957, 0.9127], ["Be", 0.612, 0.2799, 0.1279], ["O", 0.5433, 0.4799, 0.6885], ["Be", 0.6252, 0.4792, 0.0132], ["Be", 0.8751, 0.5271, 0.6791], ["O", 0.1141, 0.1463, 0.9789], ["O", 0.039, 0.9029, 0.6702], ["Be", 0.96, 0.674, 0.4928], ["Be", 0.0076, 0.1158, 0.47], ["O", 0.2889, 0.2651, 0.5625], ["Be", 0.5652, 0.0124, 0.4303], ["Be", 0.3917, 0.9677, 0.6392], ["Be", 0.1438, 0.192, 0.8519], ["O", 0.1088, 0.3727, 0.5782], ["O", 0.0178, 0.0133, 0.3797], ["O", 0.9738, 0.1375, 0.1774], ["Be", 0.9291, 0.9373, 0.7742], ["O", 0.7746, 0.4395, 0.679], ["O", 0.8229, 0.2215, 0.3213], ["Be", 0.5756, 0.4487, 0.4253], ["Be", 0.8646, 0.6923, 0.2619], ["Be", 0.6745, 0.0805, 0.0056], ["O", 0.4746, 0.6607, 0.5676], ["O", 0.18, 0.0718, 0.7968], ["Be", 0.9542, 0.6426, 0.0613], ["O", 0.0341, 0.9088, 0.8779], ["Be", 0.7517, 0.5699, 0.3378], ["Be", 0.0635, 0.1011, 0.2826], ["Be", 0.3308, 0.4769, 0.4002], ["O", 0.7385, 0.0241, 0.9041], ["O", 0.1947, 0.9199, 0.0189], ["O", 0.7239, 0.6225, 0.8], ["O", 0.5831, 0.1921, 0.2231], ["O", 0.4979, 0.9713, 0.5459], ["Be", 0.2453, 0.384, 0.6167], ["O", 0.0683, 0.4629, 0.3483], ["Be", 0.7806, 0.15, 0.4299], ["O", 0.0242, 0.7568, 0.0574], ["Be", 0.9656, 0.877, 0.5581], ["Be", 0.8187, 0.3196, 0.7266], ["O", 0.6348, 0.5688, 0.4154], ["O", 0.2872, 0.6951, 0.0307], ["O", 0.4457, 0.4433, 0.4677], ["Be", 0.4414, 0.5184, 0.5965], ["O", 0.34, 0.8976, 0.1784], ["Ba", 0.3004, 0.0487, 0.392], ["O", 0.8899, 0.6588, 0.6369], ["O", 0.585, 0.4098, 0.1184], ["O", 0.5651, 0.5896, 0.9682], ["Be", 0.0471, 0.3675, 0.715], ["O", 0.0664, 0.5924, 0.5414], ["O", 0.6585, 0.8113, 0.9549], ["O", 0.7608, 0.0219, 0.2328], ["O", 0.122, 0.8529, 0.2518], ["O", 0.8343, 0.9083, 0.5488], ["O", 0.552, 0.801, 0.1771], ["O", 0.9425, 0.281, 0.7082], ["Be", 0.7973, 0.9077, 0.2901], ["O", 0.8199, 0.4491, 0.2999], ["Be", 0.0306, 0.6186, 0.6731], ["O", 0.6835, 0.0498, 0.6743], ["Be", 0.7373, 0.8304, 0.4996], ["O", 0.918, 0.5817, 0.946], ["Be", 0.4756, 0.8666, 0.8439], ["Be", 0.2026, 0.9352, 0.1715], ["Be", 0.36, 0.2996, 0.446], ["O", 0.6425, 0.3372, 0.4052], ["O", 0.4683, 0.97, 0.754], ["O", 0.9063, 0.8281, 0.2574], ["O", 0.5188, 0.7472, 0.7885], ["Ba", 0.3703, 0.5751, 0.8444], ["O", 0.1792, 0.0734, 0.1999], ["O", 0.7366, 0.4314, 0.939], ["O", 0.732, 0.2406, 0.7955], ["O", 0.9509, 0.5986, 0.1883], ["O", 0.0991, 0.2131, 0.394], ["Be", 0.0679, 0.8212, 0.7739], ["Be", 0.8535, 0.1207, 0.2343], ["O", 0.68, 0.2196, 0.0205], ["Ba", 0.2436, 0.731, 0.5307], ["O", 0.7321, 0.6611, 0.232], ["Be", 0.3202, 0.8304, 0.0426], ["O", 0.8262, 0.8399, 0.788], ["Ba", 0.3678, 0.1044, 0.036], ["Be", 0.6161, 0.6941, 0.8918], ["Be", 0.4659, 0.8949, 0.2248], ["O", 0.2786, 0.5907, 0.3601], ["O", 0.8734, 0.1341, 0.5282], ["O", 0.4498, 0.2073, 0.4172], ["Be", 0.5742, 0.2152, 0.3603], ["Be", 0.0199, 0.8048, 0.1827], ["Be", 0.1292, 0.0175, 0.9154], ["O", 0.2656, 0.9587, 0.6066], ["Be", 0.759, 0.0967, 0.7886], ["Be", 0.8082, 0.0293, 0.6113], ["Be", 0.6664, 0.511, 0.7247], ["O", 0.6696, 0.7462, 0.5907], ["Ba", 0.4509, 0.5919, 0.1742], ["Be", 0.5655, 0.871, 0.0431], ["O", 0.2074, 0.5146, 0.1552], ["Be", 0.7931, 0.7273, 0.7163], ["Be", 0.5708, 0.9856, 0.6632], ["Be", 0.1012, 0.1645, 0.1162], ["O", 0.2861, 0.3568, 0.9985], ["O", 0.7018, 0.8401, 0.3688]]}, "structure_after_r2scan": {"lattice_angstrom": [[11.314, 0.005, -0.14], [0.005, 11.418, -0.016], [-0.14, -0.016, 11.392]], "sites_fractional": [["Be", 0.1422, 0.3189, 0.3136], ["Be", 0.6168, 0.0547, 0.2131], ["Be", 0.5977, 0.6583, 0.5067], ["Be", 0.7621, 0.3401, 0.3413], ["O", 0.0198, 0.7982, 0.4659], ["O", 0.2715, 0.3672, 0.3544], ["Be", 0.7443, 0.8902, 0.8856], ["Be", 0.2191, 0.3825, 0.1154], ["Be", 0.1804, 0.53, 0.2872], ["Be", 0.9562, 0.1574, 0.6549], ["Be", 0.0247, 0.8784, 0.3521], ["O", 0.3082, 0.5005, 0.6339], ["Be", 0.9401, 0.5248, 0.3093], ["O", 0.1484, 0.32, 0.8101], ["O", 0.5174, 0.9898, 0.3052], ["O", 0.4318, 0.8736, 0.9706], ["O", 0.1329, 0.2968, 0.1726], ["O", 0.8807, 0.6273, 0.3893], ["Be", 0.2014, 0.5948, 0.0467], ["O", 0.085, 0.126, 0.5937], ["Be", 0.6561, 0.7659, 0.257], ["O", 0.5886, 0.0106, 0.078], ["Be", 0.0835, 0.8467, 0.9869], ["Be", 0.1491, 0.2392, 0.5331], ["Ba", 0.5532, 0.2496, 0.6178], ["O", 0.0915, 0.6907, 0.7765], ["Ba", 0.9137, 0.3631, 0.1075], ["Be", 0.7956, 0.5495, 0.8965], ["O", 0.8907, 0.0619, 0.7332], ["Be", 0.7134, 0.2966, 0.9151], ["O", 0.6511, 0.1197, 0.4394], ["O", 0.9961, 0.4984, 0.7422], ["Be", 0.1562, 0.0215, 0.6706], ["Be", 0.0802, 0.4714, 0.4881], ["O", 0.1457, 0.5227, 0.9365], ["Be", 0.0388, 0.5744, 0.8607], ["Be", 0.5469, 0.7279, 0.6614], ["Be", 0.191, 0.3936, 0.916], ["Be", 0.6125, 0.2782, 0.1235], ["O", 0.5408, 0.4791, 0.6931], ["Be", 0.6249, 0.4788, 0.0101], ["Be", 0.8745, 0.5267, 0.6772], ["O", 0.1142, 0.1445, 0.9807], ["O", 0.0394, 0.9023, 0.6712], ["Be", 0.9608, 0.674, 0.4909], ["Be", 0.0067, 0.1152, 0.4701], ["O", 0.2919, 0.2654, 0.5619], ["Be", 0.5619, 0.0198, 0.4299], ["Be", 0.3933, 0.9685, 0.6417], ["Be", 0.1447, 0.1901, 0.8547], ["O", 0.1091, 0.3718, 0.5779], ["O", 0.0151, 0.0129, 0.3794], ["O", 0.9717, 0.1375, 0.177], ["Be", 0.9293, 0.9372, 0.7739], ["O", 0.7732, 0.4398, 0.6789], ["O", 0.8227, 0.2234, 0.3207], ["Be", 0.5763, 0.4503, 0.4256], ["Be", 0.8625, 0.6911, 0.2593], ["Be", 0.6772, 0.0805, 0.0047], ["O", 0.4751, 0.6595, 0.5655], ["O", 0.1809, 0.0705, 0.7999], ["Be", 0.9547, 0.6422, 0.06], ["O", 0.0337, 0.9084, 0.8782], ["Be", 0.7507, 0.57, 0.3376], ["Be", 0.0624, 0.0999, 0.283], ["Be", 0.3318, 0.4794, 0.4017], ["O", 0.7412, 0.0251, 0.9035], ["O", 0.1936, 0.9196, 0.0215], ["O", 0.7225, 0.6235, 0.7994], ["O", 0.5811, 0.1921, 0.2186], ["O", 0.4962, 0.9784, 0.5452], ["Be", 0.247, 0.3845, 0.6134], ["O", 0.0667, 0.4633, 0.3482], ["Be", 0.7798, 0.1521, 0.4282], ["O", 0.0233, 0.7568, 0.0578], ["Be", 0.9657, 0.8767, 0.5582], ["Be", 0.8192, 0.3202, 0.7264], ["O", 0.6363, 0.57, 0.4172], ["O", 0.2887, 0.6941, 0.0322], ["O", 0.4478, 0.4433, 0.469], ["Be", 0.4421, 0.5184, 0.5967], ["O", 0.3395, 0.8959, 0.1806], ["Ba", 0.2983, 0.0434, 0.3976], ["O", 0.8883, 0.6582, 0.6371], ["O", 0.5812, 0.4064, 0.1105], ["O", 0.5674, 0.5919, 0.9689], ["Be", 0.0487, 0.3668, 0.7145], ["O", 0.0657, 0.5918, 0.5423], ["O", 0.6558, 0.8145, 0.9509], ["O", 0.7616, 0.0221, 0.2379], ["O", 0.1221, 0.8528, 0.2542], ["O", 0.8342, 0.91, 0.5485], ["O", 0.5527, 0.8031, 0.1754], ["O", 0.943, 0.2812, 0.7066], ["Be", 0.7983, 0.9068, 0.2926], ["O", 0.8183, 0.4496, 0.2976], ["Be", 0.03, 0.6182, 0.6734], ["O", 0.6854, 0.0528, 0.6722], ["Be", 0.7363, 0.8312, 0.5002], ["O", 0.9195, 0.5801, 0.9444], ["Be", 0.4776, 0.8653, 0.8458], ["Be", 0.2018, 0.9343, 0.1725], ["Be", 0.3581, 0.2997, 0.4431], ["O", 0.6413, 0.3393, 0.4006], ["O", 0.4751, 0.9672, 0.754], ["O", 0.9049, 0.8262, 0.2558], ["O", 0.5135, 0.7442, 0.7875], ["Ba", 0.3697, 0.5722, 0.8456], ["O", 0.1782, 0.0721, 0.2029], ["O", 0.7349, 0.4318, 0.9361], ["O", 0.7351, 0.241, 0.7961], ["O", 0.9492, 0.5992, 0.1869], ["O", 0.0994, 0.2122, 0.3943], ["Be", 0.0681, 0.8204, 0.7747], ["Be", 0.8531, 0.1218, 0.2354], ["O", 0.685, 0.2192, 0.0205], ["Ba", 0.244, 0.7294, 0.5327], ["O", 0.7282, 0.6585, 0.23], ["Be", 0.3204, 0.83, 0.0434], ["O", 0.8251, 0.8407, 0.7875], ["Ba", 0.3694, 0.1101, 0.0484], ["Be", 0.615, 0.6948, 0.8907], ["Be", 0.4666, 0.8949, 0.225], ["O", 0.2782, 0.5926, 0.3613], ["O", 0.8737, 0.1343, 0.5273], ["O", 0.4462, 0.208, 0.4097], ["Be", 0.5711, 0.2185, 0.3551], ["Be", 0.0198, 0.802, 0.1839], ["Be", 0.1304, 0.0161, 0.9174], ["O", 0.2658, 0.9576, 0.61], ["Be", 0.762, 0.0978, 0.7888], ["Be", 0.8094, 0.0308, 0.6103], ["Be", 0.6655, 0.5097, 0.7275], ["O", 0.668, 0.7496, 0.592], ["Ba", 0.4547, 0.5916, 0.1742], ["Be", 0.5653, 0.8724, 0.042], ["O", 0.2064, 0.5136, 0.1561], ["Be", 0.7923, 0.7274, 0.7159], ["Be", 0.5734, 0.9869, 0.6625], ["Be", 0.0999, 0.1625, 0.1172], ["O", 0.2862, 0.3532, 0.004], ["O", 0.7035, 0.837, 0.3683]]}, "run_times": ["r²SCAN and HSE06 on the channel's crystal in our DFT code (8 atoms): 8 s on 16 vCPUs (Intel Xeon).", "melt, quench and vibrations of the glass with PET-MAD, 6 runs (142 atoms): 3,108 to 4,304 s each on 4 vCPUs (AMD EPYC).", "r²SCAN relaxation of the glass in our DFT code, 6 runs (142 atoms): 207 to 652 s each on 16 vCPUs (Intel Xeon).", "levels of the glass in our DFT code, once with HSE06 and twice with dielectric-dependent PBE0, 6 runs (142 atoms): 235 to 383 s each on 16 vCPUs (Intel Xeon).", "melt and quench of the insulator on the channel with PET-MAD, 10 runs (312 atoms): 708 to 2,829 s each on 16 vCPUs (AMD EPYC, Intel Xeon).", "r²SCAN relaxation of the stack in our DFT code, 10 runs (408 atoms): 236 to 445 s each on 16 vCPUs (Intel Xeon)."]}